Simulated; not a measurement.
{"formula": "Y3Hf3TaN8", "space_group": "R-3m", "property": "relaxed structure and formation energy", "method": {"name": "r²SCAN", "program": "dft", "known_error": "On compounds other than oxides and halides in our tests, it missed measured formation enthalpies by 0.06 eV per atom and volumes by 1.6% on average. Its competing phases and elements may have used any of our builds. Put on one zero, their energies agreed within 0.13 meV per atom in nine of ten, but about one magnetic run in fifty ended in another state."}, "notes": ["A learned potential took the relaxation's first steps, and DFT finished it. No distortion of lower symmetry was looked for, except any that an order of spins or orbitals brings, so the crystal may be unstable against one.", "The values with spin–orbit coupling rest on a further run, with no atom moved. All the others leave it out.", "The hull is built from a list of measured and predicted phases of these elements, in the same method. Most of those were relaxed by a learned potential and then loosely by DFT, which in a few left the potential's cell as it was.", "In our tests the cohesive energies of 22 transition metals missed by 0.4 eV per atom on average, and a compound carries its elements' errors in proportion.", "The states at the Fermi level are averaged over about 0.1 eV.", "A label such as N1 counts that element's sites, in the structure's order.", "Our list of phases has no other structure of this formula, so none was compared."], "structure": {"cell": {"a": 6.466, "c": 16.511}, "sites": [["Y", "9d", 0.5, 0, 0.5], ["Hf", "9e", 0.5, 0, 0], ["Ta", "3a", 0, 0, 0], ["N", "6c", 0, 0, 0.2577], ["N", "18h", 0.1587, 0.8413, 0.0708]], "relaxed_in": "r²SCAN", "before_relaxation": {"source": "a calculated one from the Alexandria database", "space_group": "R-3m", "cell": {"a": 6.491, "c": 16.583}, "sites": [["Y", "9d", 0.5, 0, 0.5], ["Hf", "9e", 0.5, 0, 0], ["Ta", "3a", 0, 0, 0], ["N", "6c", 0, 0, 0.2581], ["N", "18h", 0.1594, 0.8406, 0.0708]]}}, "values": {"formation_energy_eV_per_atom": -1.834, "energy_above_hull_meV_per_atom": 48, "cohesive_energy_eV_per_atom": 7.02, "band_gap_eV": 0.0, "states_at_fermi_level_per_eV_per_atom": 0.15, "unenhanced_sommerfeld_coefficient_mJ_per_K2_per_mol_of_atoms": 0.35, "density_g_per_cm3": 9.13, "volume_Å3_per_atom": 13.28, "magnetic_order": "none", "formation_energy_with_spin_orbit_eV_per_atom": -1.831, "band_gap_with_spin_orbit_eV": 0.0, "states_at_fermi_level_with_spin_orbit_per_eV_per_atom": 0.15, "dimensions_of_bonding": 3, "is_polar": false, "nearest_neighbours_Å": {"Ta–N": 2.13, "Hf–N": 2.24, "Y–N": 2.4}, "neighbours": {"Y": "6 N (2 at 2.40 and 4 at 2.41 Å), 4 Y at 3.23 Å, 4 Hf at 3.33 Å and 2 Ta at 3.33 Å [YN₆ octahedron, angles 79 to 101°]", "Hf": "6 N (4 at 2.24 and 2 at 2.25 Å), 4 Hf at 3.23 Å, 2 Ta at 3.23 Å and 4 Y at 3.33 Å [HfN₆ octahedron, angles 82 to 98°]", "Ta": "6 N at 2.13 Å, 6 Hf at 3.23 Å and 6 Y at 3.33 Å [TaN₆ octahedron]", "N1": "3 Hf at 2.25 Å and 3 Y at 2.40 Å", "N2": "1 Ta at 2.13 Å, 2 Hf at 2.24 Å and 2 Y at 2.41 Å"}, "lowest_mixture_of_other_formulas": [{"formula": "YHf4N6", "space_group": "Cmcm", "share_of_atoms": 0.477, "formation_energy_eV_per_atom": -1.968, "structure_is_from": "Alexandria"}, {"formula": "Y5HfN6", "space_group": "C2/m", "share_of_atoms": 0.32, "formation_energy_eV_per_atom": -1.98, "structure_is_from": "Alexandria"}, {"formula": "YTa2N4", "space_group": "Cmcm", "share_of_atoms": 0.163, "formation_energy_eV_per_atom": -1.567, "structure_is_from": "OQMD"}, {"formula": "TaN", "space_group": "P-62m", "share_of_atoms": 0.04, "formation_energy_eV_per_atom": -1.359, "structure_is_from": "the Materials Project"}], "energy_above_that_mixture_meV_per_atom": 48}, "notes_on_the_results": {"notes": ["Through its 6 N, Y shares edges with 4 Y, 4 Hf and 2 Ta, and corners with 6 Hf. Through its 6 N, Hf shares edges with 4 Y, 4 Hf and 2 Ta, and corners with 6 Y. Through its 6 N, Ta shares edges with 6 Y and 6 Hf.", "The formation energy is relative to hcp Y (ferromagnetic in r²SCAN, unlike the real metal; the moments lower that metal by about 40 meV per Y atom), hcp Hf, bcc Ta and N₂ molecules.", "No lower state came from starting with parallel spins."]}, "run_times": {"relaxation_and_ground_state": ["The learned potential PET-MAD, first guess at the structure, which DFT may not use (15 atoms): 9 s on 4 vCPUs (Intel Xeon).", "r²SCAN single point, 5 runs (15 atoms): from 10 s (196 k-points, light settings) to 21 s (448 k-points) on 4 vCPUs (AMD EPYC), summing to 82 s.", "r²SCAN relaxation, 2 runs (15 atoms): 10 s (6×6×6 k-mesh, 5 steps) and 15 s (448 k-points, 3 steps) on 16 vCPUs.", "r²SCAN single point with band energies (15 atoms, 6×6×6 k-mesh, bands at 116 k-points): 14 s on 16 vCPUs (AMD EPYC).", "r²SCAN single point with density of states (15 atoms, 98 k-points, 784-point k-mesh for the density of states): 10 s on 16 vCPUs (AMD EPYC).", "r²SCAN+SOC single point with density of states (15 atoms, 98 k-points, 784-point k-mesh for the density of states): 20 s on 16 vCPUs (AMD EPYC).", "Together these used 24 vCPU-minutes."]}}